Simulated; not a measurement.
{"formula": "VNiRuAl", "space_group": "F-43m", "property": "optical response and colour of a metal", "method": {"name": "r²SCAN", "program": "dft", "known_error": "In our tests on 21 metals, its reflectance near 633 nm missed the measured one by 4 percentage points in the median, but by 19 to 28 in copper, TiN and AuAl₂, and in an earlier test by 38 in VN."}, "notes": ["The spectrum is that of independent particles, without local fields or spin–orbit coupling. The free electrons' damping isn't calculated, but taken as 0.1 eV. The transitions between bands are smeared by 0.1 eV, and their lifetimes, which would smooth peaks and dips, are left out.", "A reflectance is a flat surface's at normal incidence, and the colour is that of its mirror reflection in daylight. They and ε are means over polarisations. The film is free-standing and has that mean ε, and the sunlight is AM1.5G. The sphere is far smaller than the wavelength, and a value for a range is a mean over photon energy. The dip is the lowest clear local minimum from 390 to 750 nm, and its place is only rough.", "These are the figures of the magnetic order that is given, and can change much with that order. The plasma energy and colour can be far off if the moments are false.", "The lowest plasmon is taken as the first energy at which ε₁ rises through zero with an ε₂ under 2, or under 5 if that zero is sharp. The strongest peak of energy loss can lie far higher. Over 8 eV ε₁ often grazes zero, so the plasmon can be many eV wide, and another zero could have counted. Its energy hasn't been tested against measurement.", "The remaining notes are on the crystal's structure and ground state.", "r²SCAN can give a metal moments that are too large, or that the real one lacks, and can choose the wrong order."], "values": {"unscreened_plasma_energy_of_free_electrons_eV": 2.12, "lowest_plasmon_eV": 17.22, "interband_onset_eV": null, "reflectance_percent": {"450 nm": 53, "550 nm": 49, "633 nm": 52, "650 nm": 53}, "permittivity_at_633_nm": {"ε1": 8.3, "ε2": 23}, "dip_in_reflectance": {"wavelength_nm": 550, "reflectance_percent": 49}, "interband_ε2": {"0.5 eV": 33, "0.75 eV": 47, "1 eV": 33, "1.25 eV": 31, "1.5 eV": 27, "2 eV": 23, "3 eV": 26, "5 eV": 8.4}, "colour_CIELAB": {"L*": 76, "a*": 3, "b*": -3, "C*": 4}, "sunlight_absorbed_by_an_opaque_piece_percent": 46, "daylight_through_a_10_nm_film_percent": 21, "absorption_of_a_small_sphere_in_water_um2_per_um3": {"400 to 700 nm": 8.6, "700 to 1350 nm": 3.8}, "mean_interband_ε2_from_800_to_2500_nm": 35}, "structure": {"cell": {"a": 5.889}, "sites": [["V", "4a", 0, 0, 0], ["Ni", "4c", 0.25, 0.25, 0.25], ["Ru", "4d", 0.75, 0.75, 0.75], ["Al", "4b", 0.5, 0.5, 0.5]], "relaxed_in": "r²SCAN", "starting_structure": "a calculated one from the Open Quantum Materials Database"}, "ground_state": {"method": "r²SCAN", "program": "dft", "energy_above_hull_meV_per_atom": 65, "magnetic_order": "ferromagnetic"}, "notes_on_the_results": {"notes": ["The mean ε₁ first rises through zero at 0.25 eV, but with an ε₂ of 44 that is too damped to count as a plasmon. The lowest zero that is sharp, or has little loss, is the plasmon at 17.22 eV.", "Up to 8 eV, the mean ε₂ of the transitions between bands has local peaks of 47 at 0.8 eV and 27 at 2.9 eV. It is already over 1 at 0.3 eV, the lowest energy that is looked at, so no onset is given. A clear window, in which it stays under 1 just above the plasmon, is looked for only where the plasmon lies under 5 eV.", "The absorption of a small sphere of it in water has no strong, clear peak between 0.5 and 5 eV, but rises to 64 μm² per μm³ by 5 eV. The sphere's plasmon needs ε₁ near −3.5 and a small ε₂."]}, "run_times": {"this_property": ["r²SCAN single point with independent-particle optics (4 atoms, 16×16×16 k-mesh, 59 bands, k·p interpolation between the k-points, spin-polarised): 1.8 min on 4 vCPUs (Intel Xeon)."]}}